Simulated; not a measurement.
{"formula": "La2PtSn2", "space_group": "C2/m", "property": "band gap", "method": {"name": "HSE06, without phonons or spin–orbit coupling", "program": "dft", "known_error": "In our tests HSE06 closed several narrow gaps, of up to 0.3 eV, and an optical one of 0.75 eV. A zero can also be false where the real crystal has a lower symmetry."}, "caution": "The crystal's structure or ground state is in some doubt; see the notes after the results.", "values": {"band_gap_eV": 0.0, "band_gap_with_spin_orbit_eV": null}, "structure": {"cell": {"a": 11.446, "b": 4.703, "c": 11.864, "beta": 120.52}, "sites": [["La", "4i", 0.0653, 0, 0.3742], ["La", "4i", 0.3257, 0, 0.8326], ["Pt", "4i", 0.3973, 0, 0.1686], ["Sn", "4i", 0.1063, 0, 0.9518], ["Sn", "4i", 0.3618, 0, 0.3831]], "relaxed_in": "r²SCAN", "starting_structure": "a guess, made by putting other elements into a known structure and scaling its cell"}, "ground_state": {"method": "r²SCAN", "program": "dft", "energy_above_hull_meV_per_atom": 16, "band_gap_eV": 0.0, "band_gap_with_spin_orbit_eV": 0.0, "magnetic_order": "none"}, "notes_on_the_results": {"notes": ["HSE06 with spin–orbit coupling wasn't run, since so plain a metal would have no gap with it either.", "The remaining notes are on the crystal's structure and ground state.", "The crystal's relaxation moved far from the starting structure."]}, "run_times": {"this_property": ["HSE06 single point with band energies (10 atoms, 64 k-points, bands at 13 k-points): 50 s on 16 vCPUs (Intel Xeon)."]}}